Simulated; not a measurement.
{"formula": "TiNb14In", "space_group": "P4/mmm", "property": "relaxed structure and formation energy", "method": {"name": "r²SCAN", "program": "dft", "known_error": "On alloys and other crystals with few anions or none in our tests, it missed measured formation enthalpies by 0.05 eV per atom and volumes by 1.5% on average. Its competing phases and elements may have used any of our builds. Put on one zero, their energies agreed within 0.13 meV per atom in nine of ten, but about one magnetic run in fifty ended in another state."}, "notes": ["A learned potential took the relaxation's first steps, and DFT finished it. No distortion of lower symmetry was looked for, except any that an order of spins or orbitals brings, so the crystal may be unstable against one.", "The hull is built from a list of measured and predicted phases of these elements, in the same method. Most of those were relaxed by a learned potential and then loosely by DFT, which in a few left the potential's cell as it was.", "In our tests the cohesive energies of 22 transition metals missed by 0.4 eV per atom on average, and a compound carries its elements' errors in proportion.", "The states at the Fermi level are averaged over about 0.1 eV.", "A label such as Nb1 counts that element's sites, in the structure's order.", "The formation energy is relative to ω-Ti (lower in r²SCAN than its usual form), bcc Nb and tetragonal In.", "Our list of phases has no other structure of this formula, so none was compared."], "values": {"formation_energy_eV_per_atom": -0.007, "energy_above_hull_meV_per_atom": 29, "cohesive_energy_eV_per_atom": 6.08, "band_gap_eV": 0.0, "states_at_fermi_level_per_eV_per_atom": 1.12, "unenhanced_sommerfeld_coefficient_mJ_per_K2_per_mol_of_atoms": 2.65, "density_g_per_cm3": 8.36, "volume_Å3_per_atom": 18.17, "magnetic_order": "none", "dimensions_of_bonding": 3, "is_polar": false, "nearest_neighbours_Å": {"Nb–Nb": 2.79, "Ti–Nb": 2.86, "Nb–In": 2.95}, "neighbours": {"Ti": "14 Nb (8 at 2.86, 2 at 3.31 and 4 at 3.32 Å)", "Nb1": "12 Nb (8 at 2.79 and 4 at 3.32 Å) and 2 Ti at 3.31 Å", "Nb2": "12 Nb (8 at 2.88 and 4 at 3.32 Å) and 2 In at 3.31 Å", "Nb3": "14 Nb (8 at 2.84, 2 at 3.31 and 4 at 3.32 Å)", "Nb4": "10 Nb (8 at 2.90 and 2 at 3.31 Å), 2 Ti at 3.32 Å and 2 In at 3.32 Å", "Nb5": "12 Nb at 2.79 to 3.42 Å, 1 Ti at 2.86 Å and 1 In at 2.95 Å", "In": "14 Nb (8 at 2.95, 2 at 3.31 and 4 at 3.32 Å)"}, "lowest_mixture_of_other_formulas": [{"formula": "Nb", "share_of_atoms": 0.812}, {"formula": "TiNbIn", "space_group": "P6_3/mmc", "share_of_atoms": 0.188, "formation_energy_eV_per_atom": -0.193, "structure_is_by_analogy": true}], "energy_above_that_mixture_meV_per_atom": 29}, "structure": {"cell": {"a": 6.631, "c": 6.613}, "sites": [["Ti", "1a", 0, 0, 0], ["Nb", "1b", 0, 0, 0.5], ["Nb", "1d", 0.5, 0.5, 0.5], ["Nb", "2e", 0, 0.5, 0.5], ["Nb", "2f", 0, 0.5, 0], ["Nb", "8r", 0.2438, 0.2438, 0.2589], ["In", "1c", 0.5, 0.5, 0]], "relaxed_in": "r²SCAN", "before_relaxation": {"source": "a calculated one from the Alexandria database", "space_group": "P4/mmm", "cell": {"a": 6.658, "c": 6.631}, "sites": [["Ti", "1a", 0, 0, 0], ["Nb", "1b", 0, 0, 0.5], ["Nb", "1d", 0.5, 0.5, 0.5], ["Nb", "2e", 0, 0.5, 0.5], ["Nb", "2f", 0, 0.5, 0], ["Nb", "8r", 0.2441, 0.2441, 0.2571], ["In", "1c", 0.5, 0.5, 0]]}}, "notes_on_the_results": {"notes": ["No lower state came from starting with parallel or opposed spins."]}, "run_times": {"relaxation_and_ground_state": ["The learned potential PET-MAD, first guess at the structure, which DFT may not use (16 atoms): 15 s on 4 vCPUs (AMD EPYC).", "r²SCAN single point, 13 runs (16 atoms): from 28 s (108 k-points, light settings) to 96 s (108 k-points, spin-polarised, light settings) on 4 vCPUs (Intel Xeon), summing to 13 min.", "r²SCAN single point (16 atoms, 686 k-points): 19 s on 16 vCPUs (AMD EPYC).", "r²SCAN relaxation (16 atoms, 128 k-points, 5 steps): 9 s on 16 vCPUs (AMD EPYC).", "r²SCAN single point with band energies (16 atoms, 150 k-points, bands at 98 k-points): 11 s on 16 vCPUs (AMD EPYC).", "Together these used 63 vCPU-minutes."]}}